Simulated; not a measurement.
{"formula": "C10H6N12O8", "space_group": "P2_1/c", "property": "Bader charges", "method": {"name": "r²SCAN+rVV10, with Bader's analysis of the density", "program": "our DFT code", "known_error": "In our tests on over 100 crystals, our DFT code's and VASP's mean charges of an element differed by 0.01 e in the median, and by about 0.3 e at most, in perchlorates, where our DFT code's match a calculation with all the electrons."}, "notes": ["Sites are numbered by element in the order of the structure's list, and are given only where an element's atoms differ by 0.05 e or more.", "A Bader charge is not an oxidation state: in a salt it's usually smaller, and in an alloy it also counts how the atoms share the space.", "Our own script averages the atoms' charges, and gives any maximum of the density on a bond between two like atoms of a non-metal or metalloid to those atoms.", "The remaining notes are on the crystal's structure and ground state.", "In a crystal of molecules, the gap in r²SCAN+rVV10 was typically 35 to 45% narrower than by G₀W₀ in our tests."], "values": {"mean_charges_e": {"C": 0.89, "H": 0.15, "O": -0.51, "N": -0.48}, "charges_of_unlike_sites_e": {"C1": 0.35, "C2": 1.13, "C3": 1.1, "C4": 0.63, "C5": 1.24, "H1": 0.11, "H2": 0.11, "H3": 0.22, "O1": -0.47, "O2": -0.76, "O3": -0.48, "O4": -0.32, "N1": -0.83, "N2": 0.73, "N3": -0.53, "N4": -0.5, "N5": -1.22, "N6": -0.5}, "mean_basin_volumes_Å3": {"C": 7.3, "H": 5.6, "O": 14.3, "N": 12.7}}, "structure": {"cell": {"a": 9.301, "b": 8.445, "c": 12.179, "beta": 128.61}, "sites": [["C", "4e", 0.0443, 0.0404, 0.4716], ["C", "4e", 0.2011, 0.6504, 0.9224], ["C", "4e", 0.3076, 0.5332, 0.7859], ["C", "4e", 0.3211, 0.6341, 0.8878], ["C", "4e", 0.3751, 0.083, 0.1742], ["H", "4e", 0.0288, 0.6484, 0.0853], ["H", "4e", 0.1878, 0.0693, 0.5566], ["H", "4e", 0.4317, 0.1312, 0.126], ["O", "4e", 0.0976, 0.1701, 0.8336], ["O", "4e", 0.2064, 0.1312, 0.1221], ["O", "4e", 0.2398, 0.504, 0.2995], ["O", "4e", 0.433, 0.701, 0.5555], ["N", "4e", 0.0462, 0.5639, 0.8772], ["N", "4e", 0.1078, 0.0777, 0.7617], ["N", "4e", 0.1612, 0.053, 0.1972], ["N", "4e", 0.2715, 0.7524, 0.0246], ["N", "4e", 0.446, 0.5178, 0.776], ["N", "4e", 0.4625, 0.727, 0.9708]], "relaxed_in": "r²SCAN+rVV10", "starting_structure": "a measured one from the Crystallography Open Database"}, "ground_state": {"method": "r²SCAN+rVV10", "program": "our DFT code", "energy_above_hull_meV_per_atom": 649, "magnetic_order": "none"}, "notes_on_the_results": {"notes": ["The remaining notes are on the crystal's structure and ground state.", "Its volume ends 7% smaller than in the measured structure from which it began. The calculation leaves out thermal and zero-point expansion."]}, "run_times": {"this_property": ["Our DFT code, r²SCAN+rVV10 single point with Bader charges (72 atoms, 54 k-points): 40 s on 16 vCPUs (Intel Xeon)."]}}